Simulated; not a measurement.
{"formula": "ScMgZn3", "space_group": "Cmcm", "property": "relaxed structure and formation energy", "method": {"name": "r²SCAN", "program": "dft", "known_error": "On alloys and other crystals with few anions or none in our tests, it missed measured formation enthalpies by 0.05 eV per atom and volumes by 1.5% on average. Its competing phases and elements may have used any of our builds. Put on one zero, their energies agreed within 0.13 meV per atom in nine of ten, but about one magnetic run in fifty ended in another state."}, "notes": ["A learned potential took the relaxation's first steps, and DFT finished it. No distortion of lower symmetry was looked for, except any that an order of spins or orbitals brings, so the crystal may be unstable against one.", "The hull is built from a list of measured and predicted phases of these elements, in the same method. Most of those were relaxed by a learned potential and then loosely by DFT, which in a few left the potential's cell as it was.", "In our tests the cohesive energies of 22 transition metals missed by 0.4 eV per atom on average, and a compound carries its elements' errors in proportion.", "The states at the Fermi level are averaged over about 0.1 eV.", "A label such as Zn1 counts that element's sites, in the structure's order.", "The formation energy is relative to hcp Sc (ferromagnetic in r²SCAN, unlike the real metal; the moments lower that metal by about 40 meV per Sc atom), hcp Mg and hcp Zn.", "Our list of phases has no other structure of this formula, so none was compared."], "values": {"formation_energy_eV_per_atom": -0.285, "energy_above_hull_meV_per_atom": 25, "cohesive_energy_eV_per_atom": 2.32, "band_gap_eV": 0.0, "states_at_fermi_level_per_eV_per_atom": 0.47, "unenhanced_sommerfeld_coefficient_mJ_per_K2_per_mol_of_atoms": 1.1, "density_g_per_cm3": 5.08, "volume_Å3_per_atom": 17.35, "magnetic_order": "none", "dimensions_of_bonding": 3, "is_polar": false, "nearest_neighbours_Å": {"Zn–Zn": 2.47, "Mg–Zn": 2.83, "Sc–Zn": 2.94}, "neighbours": {"Sc": "12 Zn (2 at 2.94, 6 at 2.95 and 4 at 2.97 Å) and 2 Sc at 3.17 Å", "Mg": "7 Zn (2 at 2.83, 1 at 2.84 and 4 at 2.89 Å) and 6 Mg (2 at 3.17 and 4 at 3.22 Å)", "Zn1": "5 Zn (1 at 2.47, 2 at 2.52 and 2 at 3.17 Å), 2 Mg at 2.83 Å and 4 Sc at 2.95 Å", "Zn2": "5 Zn (1 at 2.47, 2 at 2.49 and 2 at 3.17 Å) and 6 Sc (2 at 2.94 and 4 at 2.97 Å)", "Zn3": "4 Zn (2 at 2.52 and 2 at 3.17 Å, the nearest two 119° apart), 5 Mg (1 at 2.84 and 4 at 2.89 Å) and 2 Sc at 2.95 Å"}, "lowest_mixture_of_other_formulas": [{"formula": "ScMgZn4", "space_group": "P6/mmm", "share_of_atoms": 0.6, "formation_energy_eV_per_atom": -0.295, "structure_is_by_analogy": true}, {"formula": "ScMgZn2", "space_group": "Fm-3m", "share_of_atoms": 0.4, "formation_energy_eV_per_atom": -0.33, "structure_is_from": "the Materials Project"}], "energy_above_that_mixture_meV_per_atom": 25}, "structure": {"cell": {"a": 3.169, "b": 25.23, "c": 4.341}, "sites": [["Sc", "4c", 0, 0.0739, 0.25], ["Mg", "4c", 0, 0.7851, 0.25], ["Zn", "4c", 0, 0.3781, 0.25], ["Zn", "4c", 0, 0.476, 0.25], ["Zn", "4c", 0, 0.6724, 0.25]], "relaxed_in": "r²SCAN", "before_relaxation": {"source": "a calculated one from the Alexandria database", "space_group": "Cmcm", "cell": {"a": 3.154, "b": 25.618, "c": 4.408}, "sites": [["Sc", "4c", 0, 0.0738, 0.25], ["Mg", "4c", 0, 0.7845, 0.25], ["Zn", "4c", 0, 0.378, 0.25], ["Zn", "4c", 0, 0.4761, 0.25], ["Zn", "4c", 0, 0.6729, 0.25]]}}, "notes_on_the_results": {"notes": ["No lower state came from starting with parallel or opposed spins. The first, coarse run had moments, which died in the relaxation."]}, "run_times": {"relaxation_and_ground_state": ["The learned potential PET-MAD, first guess at the structure, which DFT may not use (10 atoms): 20 s on 4 vCPUs (AMD EPYC).", "r²SCAN single point, 4 runs (10 atoms): from 12 s (336 k-points, light settings) to 21 s (80 k-points, spin-polarised) on 4 vCPUs (AMD EPYC), summing to 62 s.", "r²SCAN single point, 9 runs: from 7 s (10 atoms, 336 k-points, spin-polarised, light settings) to 26 s (20 atoms, 192 k-points, spin-polarised, light settings) on 16 vCPUs (AMD EPYC), summing to 2.1 min.", "r²SCAN relaxation, 3 runs (10 atoms): from 17 s (720 k-points, 5 steps) to 29 s (405 k-points, spin-polarised, 4 steps) on 16 vCPUs (AMD EPYC), summing to 68 s.", "r²SCAN single point with band energies (10 atoms, 405 k-points, bands at 346 k-points): 14 s on 16 vCPUs (AMD EPYC).", "Together these used 61 vCPU-minutes."]}}